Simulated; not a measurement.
{"guest": "Zn", "face": "CoSi(100)", "about": "Zn in place of Co, from the face inwards. That bears on whether it gathers at the face of a growing film of CoSi, or is buried in it. The face was cut from the crystal with a = 4.42 Å, with Co and Si outermost. In r²SCAN+rVV10 a thinner clean slab has a lower magnetic state, which isn't used.", "method": "Plane-wave PAW DFT in VASP 6.6.1, with its usual datasets at 450 eV. rev-vdW-DF2 made the structures, from the proposals of the learned potential PET-MAD. RPBE, BEEF-vdW and r²SCAN+rVV10 are single points on those, with all lengths scaled to each one's own lattice. The face is an ideal one, in a small cell with no other defect, and energies are electronic unless they say otherwise. The slab is Co40Si40, 9.7 Å thick with its lowest 24 atoms held, in a cell of 0.78 nm² by 23.3 Å. Its k-mesh is 3×3 for structures and 4×4 shifted for energies, which are extrapolated from a Gaussian smearing of 0.2 eV, and have a dipole correction. The slab's runs have no spin, and each state was tested for a magnet from one start in rev-vdW-DF2. Against rev-vdW-DF2's, lengths are +0.9% in RPBE, +0.3% in BEEF-vdW, -0.9% in r²SCAN+rVV10. The guest is counted from solid Zn, and the atom that it replaces from ferromagnetic solid Co, which needn't be in equilibrium with this compound.", "search": "One Co atom was replaced in each of 4 of its planes. At each site, PET-MAD relaxed 32 starts up to 1.5 Å off the site, and DFT the lowest one or two that stayed within 2.4 Å of it and left the other atoms on theirs. Any structure in which whole planes of the film had slid was set aside, even if lower, since these values are for the unfaulted film. The guest may be lower between the atoms, on top of the face, or where a neighbour has filled the site, none of which is sought here, and nor is any barrier.", "known_errors": ["Our check against measurements, mostly quoted ones, had only lone atoms in pure metals, with no halogen and only two on a lattice site. It added the interstitials' zero-point energies. For the deepest H's energy against the enthalpy of solution in the bulk, in 14 cases (H), rev-vdW-DF2 was off by a mean 0.11 eV (24% of their mean size), and by 21% in the changes between them, which met our mark. The first figure is 42% in RPBE, 52% in BEEF-vdW and 23% in r²SCAN+rVV10. For the face's state against the deepest, beside the enthalpy of segregation, in 15 cases (C, S, Si and H), rev-vdW-DF2 was off by a mean 0.29 eV (23% of their mean size), and by 56% in the changes between them, which missed our mark. The first figure is 25% in RPBE, 25% in BEEF-vdW and 30% in r²SCAN+rVV10. Those on a lattice site were off by 0.70 eV (50%) and 0.75 eV (79%), against measurements that we had marked beforehand as weak.", "In random samples, the differences between a case's states and tops moved by a mean 0.01 eV (1% of their mean size) and at most 0.10 eV, in 174 cases, with two more k-points each way in rev-vdW-DF2. Lone atoms' formation energies then moved by a mean 0.01 eV (1% of their mean size) and at most 0.14 eV, in 171 cases. The Bader charges' grid wasn't tested.", "Our DFT code, a second code with its own datasets, differed on the energies between states and tops by a mean 0.02 eV (1% of their mean size) and at most 0.14 eV, in 122 cases, and in r²SCAN+rVV10 by a mean 0.02 eV (1% of their mean size) and at most 0.15 eV, in 122 cases. It didn't repeat the formation energies.", "On lattice sites, a larger slab moved those differences in rev-vdW-DF2 by a mean 0.11 eV (13% of their mean size) and at most 0.53 eV, in 18 cases, and the formation energies by a mean 0.09 eV (5% of their mean size) and at most 0.59 eV, in 20 cases.", "Between the atoms, a larger slab moved those differences in rev-vdW-DF2 by a mean 0.08 eV (4% of their mean size) and at most 0.37 eV, in 9 cases, and the formation energies by a mean 0.05 eV (4% of their mean size) and at most 0.20 eV, in 9 cases.", "With three times the starts, on the same potential, 1 of 119 states and 1 of 15 tops were new or over 0.05 eV lower."], "sites": [{"site_under_the_outermost_atoms_Å": 0.1, "the_guest_lies": "in the site", "formation_energy_eV": {"rev-vdW-DF2": 0.47, "RPBE": 0.53, "BEEF-vdW": 0.51, "r²SCAN+rVV10": 0.32, "range": "0.21 eV, 46% of their mean size", "signs": "agree"}, "energy_over_that_at_4.3_Å_eV": {"rev-vdW-DF2": -1.57, "RPBE": -1.49, "BEEF-vdW": -1.58, "r²SCAN+rVV10": -1.64, "range": "0.15 eV, 10% of their mean size", "signs": "agree"}, "in_rev-vdW-DF2": {"move_off_the_site_Å": 0.38, "height_over_the_clean_face's_outermost_atoms_Å": 0.3, "nearest_neighbours_Å": {"Si": [2.41, 2.48, 2.56, 2.58, 2.74], "Co": [2.64, 2.78, 2.85]}, "bader_charge_e": 0.13, "largest_move_of_a_film_atom_Å": 0.16, "it_and_its_neighbours_Å": "Zn 0.00 0.00 0.30; Si -2.18 -0.15 -0.72; Si 1.00 2.26 0.05; Si 2.37 -0.11 -0.68; Si 0.97 -2.38 0.02; Co -1.21 2.07 -0.80; Si 0.13 -1.00 -2.25; Co -1.18 -2.24 -0.85; Co 1.01 1.15 -2.12"}}, {"site_under_the_outermost_atoms_Å": 0.9, "the_guest_lies": "beside or over the vacancy, rather than in it", "formation_energy_eV": {"rev-vdW-DF2": 0.91, "RPBE": 0.92, "BEEF-vdW": 0.98, "r²SCAN+rVV10": 0.81, "range": "0.17 eV, 19% of their mean size", "signs": "agree"}, "energy_over_that_at_4.3_Å_eV": {"rev-vdW-DF2": -1.14, "RPBE": -1.11, "BEEF-vdW": -1.11, "r²SCAN+rVV10": -1.14, "range": "0.03 eV, 3% of their mean size", "signs": "agree"}, "in_rev-vdW-DF2": {"move_off_the_site_Å": 1.44, "height_over_the_clean_face's_outermost_atoms_Å": 0.58, "nearest_neighbours_Å": {"Si": [2.41, 2.44, 2.65, 2.72], "Co": [2.58, 2.69]}, "bader_charge_e": 0.2, "largest_move_of_a_film_atom_Å": 0.25, "it_and_its_neighbours_Å": "Zn 0.00 0.00 0.58; Si 2.32 0.09 -0.05; Si -2.41 0.02 0.16; Co 1.35 -2.10 -0.06; Si -0.86 -2.23 -0.56; Co 1.37 2.22 -0.08; Si -0.79 2.25 -0.73"}}, {"site_under_the_outermost_atoms_Å": 3.0, "the_guest_lies": "in the site", "formation_energy_eV": {"rev-vdW-DF2": 1.73, "RPBE": 1.73, "BEEF-vdW": 1.81, "r²SCAN+rVV10": 1.61, "range": "0.20 eV, 12% of their mean size", "signs": "agree"}, "energy_over_that_at_4.3_Å_eV": {"rev-vdW-DF2": -0.32, "RPBE": -0.29, "BEEF-vdW": -0.28, "r²SCAN+rVV10": -0.35, "range": "0.07 eV, 23% of their mean size", "signs": "agree"}, "in_rev-vdW-DF2": {"move_off_the_site_Å": 0.17, "height_over_the_clean_face's_outermost_atoms_Å": -2.9, "nearest_neighbours_Å": {"Si": [2.45, 2.49, 2.5, 2.5, 2.51, 2.53, 2.72], "Co": [2.54, 2.57, 2.65, 2.66, 2.74, 2.8]}, "bader_charge_e": 0.19, "largest_move_of_a_film_atom_Å": 0.32, "it_and_its_neighbours_Å": "Zn 0.00 0.00 -2.90; Si -2.32 0.01 -2.12; Si 0.92 2.32 -2.94; Si 0.87 -2.34 -2.95; Si -1.40 -1.43 -4.40; Si 0.01 0.80 -5.28; Si 2.39 0.00 -2.07; Co 0.87 -1.28 -0.89; Co -1.25 2.11 -2.14; Co 2.11 0.85 -4.27; Co -1.30 -2.21 -2.18; Si 0.01 0.90 -0.34; Co -2.20 0.82 -4.32; Co 0.86 -1.35 -5.21"}}, {"site_under_the_outermost_atoms_Å": 4.3, "the_guest_lies": "in the site", "formation_energy_eV": {"rev-vdW-DF2": 2.05, "RPBE": 2.03, "BEEF-vdW": 2.09, "r²SCAN+rVV10": 1.96, "range": "0.13 eV, 6% of their mean size", "signs": "agree"}, "in_rev-vdW-DF2": {"move_off_the_site_Å": 0.04, "height_over_the_clean_face's_outermost_atoms_Å": -4.33, "nearest_neighbours_Å": {"Si": [2.45, 2.45, 2.46, 2.48, 2.53, 2.53, 2.55], "Co": [2.6, 2.61, 2.64, 2.68, 2.69, 2.7]}, "bader_charge_e": 0.17, "largest_move_of_a_film_atom_Å": 0.17, "it_and_its_neighbours_Å": "Zn 0.00 0.00 -4.33; Si -1.40 1.41 -2.90; Si -2.29 -0.03 -5.21; Si 0.87 2.30 -4.36; Si 0.03 -0.85 -2.00; Si 0.92 -2.36 -4.37; Si 2.36 -0.03 -5.25; Si 0.02 -0.90 -6.71; Co 2.10 -0.88 -3.08; Co -1.24 -2.11 -5.23; Co 0.90 1.26 -6.47; Co 0.86 1.33 -2.17; Co -1.29 2.19 -5.21; Co -2.20 -0.85 -3.03"}}], "doubts": ["Some of these results are doubtful; see the notes after them."], "notes_on_the_results": {"doubts": ["The clean slab may be a magnet, as its test with spin gave no usable energy."]}, "run_times": ["rev-vdW-DF2 single points on a crystal at several volumes in VASP, 3 runs (2 to 8 atoms): 432 to 525 s each on 16 vCPUs (AMD EPYC).", "RPBE single points on a crystal at several volumes in VASP, 3 runs (2 to 8 atoms): 47 to 93 s each on 16 vCPUs (AMD EPYC).", "BEEF-vdW single points on a crystal at several volumes in VASP, 3 runs (2 to 8 atoms): 263 to 598 s each on 16 vCPUs (AMD EPYC, Intel Xeon).", "r²SCAN+rVV10 single points on a crystal at several volumes in VASP, 3 runs (2 to 8 atoms): 166 to 354 s each on 16 vCPUs (AMD EPYC).", "a search with the learned potential PET-MAD, 5 runs (80 atoms): 59 to 114 s each on 16 vCPUs (AMD EPYC, Intel Xeon).", "rev-vdW-DF2 relaxation of a slab in VASP, with the learned potential PET-MAD choosing the steps, 6 runs (80 atoms): 978 to 1,248 s each on 16 vCPUs (AMD EPYC, Intel Xeon).", "rev-vdW-DF2 single point on a slab in VASP, with Bader's charges by critic2, 5 runs (80 atoms): 584 to 1,039 s each on 16 vCPUs (AMD EPYC, Intel Xeon).", "RPBE, BEEF-vdW and r²SCAN+rVV10 single points on a slab in VASP, 5 runs (80 atoms): 3,262 to 4,590 s each on 16 vCPUs (AMD EPYC, Intel Xeon).", "rev-vdW-DF2 test for spin in VASP, 5 runs (80 atoms): 2,686 to 11,598 s each on 16 vCPUs (AMD EPYC, Intel Xeon)."]}